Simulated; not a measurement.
{"defect": "a vacancy of Ga", "place": "1.6 Å into the GaN from interface 2, the N face, (000-1), of GaN against Al₀.₅Ga₀.₅N", "stack": "Al₀.₅Ga₀.₅N on GaN(0001)", "series": ["the Ga vacancy in a stack of Al₀.₅Ga₀.₅N on GaN(0001), by its depth at interface 2, the N face, (000-1), of GaN against Al₀.₅Ga₀.₅N"], "model": "The clean cell has 320 atoms and is 12.7 × 11.0 Å in the plane. It repeats 13 Å of GaN and 13 Å of Al₀.₅Ga₀.₅N, with no vacuum. The cell is a coherent (0001) superlattice of 13 Å of GaN and 13 Å of Al₀.₅Ga₀.₅N, with GaN's r²SCAN lattice constant in the plane (a = 3.184 Å). The Al₀.₅Ga₀.₅N is stretched by 1.3%. An alloy is ordered, so that each site's four neighbours have their sublattice's mean composition, and its band edges differ somewhat from a random one's. The stack has no carriers to screen its interfaces' polarisation charges, so each layer has a field, and there is no electron gas. It was built from the ideal lattices, and r²SCAN relaxed its atoms and its period.", "method": "Plane-wave PAW DFT in our DFT code, with waves that fade out about a cutoff of 510 eV and end at 561, the one k-point (¼, ¼, ¼) and 0.01 eV of Gaussian smearing. The meta-GGA r²SCAN and the screened hybrid HSE06 each relaxed all the atoms, at a fixed lattice. The learned potential PET-MAD, which knows no charge, relaxed 86 starts near this site and proposed 32 forms. Rough neutral single points, and then the relaxed states' orbitals, suggested which charges could be stable with the Fermi level between about -0.3 and 3.8 eV on HSE06's scale below. No charge past ±4 was tried, nor past ±2 in a cell that differs from the clean one only by an O atom or an added H. r²SCAN relaxed the likeliest forms, and some that were built by rule, with the charge +4, +3, +2, +1, 0, −1, −2 or −3. In each charge that it held, it also relaxed any new form among the lowest two that another learned potential found from those forms and 32 or more distortions. That search had two rounds, whose starts and forms are counted together, repeats included. The second had more and other distortions, and handed up to twice as many forms to r²SCAN. HSE06 relaxed the lowest of them and further starts, with the charge +4, +3, +2, +1, 0, −1, −2 or −3. Each charge's lowest state was then solved again, in every functional, with a free spin and a search for lower electronic states. A charge counts only if it stays at the defect. Its periodic images are removed by this study's own solution of Komsa and Pasquarello's model, with a Gaussian charge and a fitted dipole between layers of calculated permittivity, lined up at the far atoms. As a check, HSE06 relaxed each state again in a cell of twice the area, without that search. A layer's band edges are calculated apart, in the same functional on a k-mesh, and lined up by the potential at its inner atoms. They are the bulk material's, and lack a thin layer's confinement, though a monolayer's are those of the lone sheet. A crystal's have r²SCAN's shift from spin–orbit coupling, which nothing else has, and a glass's lie in the tails of its bands. No energy has vibrations or temperature.", "known_errors": "Against 10 measured levels of dangling bonds at Si and SiC under SiO₂, HSE06 was 0.58 eV off on average (28% of the gap). That failed our check, as it did no better between like cases than predicting no change. On Si its +1/0 levels were on average 0.31 eV too low (28%), and its 0/−1 levels 0.13 eV too high (12%). On SiC those of a C adatom over a second-layer C, which may not be the measured centre, were 2.01 eV too high (62%). Against 46 measured levels of main-group defects in bulk crystals, placed in the middle of such stacks' channels, HSE06 gave a value for 43, and was 0.13 eV off on average (7% of the gap). That missed our marks, but beat predicting no change between like cases. Against 24 measured levels of transition metals placed likewise, HSE06 was 0.18 eV off on average (13% of the gap). That passed our check. Against 7 measured valence offsets of heterojunctions, HSE06 was 0.12 eV off on average (23% of their size). That missed our marks, but beat predicting no change between like cases. HSE06's isotropic hyperfine couplings were a median of 22% from 9 measured ones. That missed our marks, but beat predicting no change between like cases. A 4×4 k-mesh moved r²SCAN's formation energies of seven defects by up to 0.03 eV (about 1%) in a stack on Si that is 12 Å wide, and a Si vacancy's by 0.18 eV (about 5%) in one of 11 Å. The search for forms had one round unless the method says two, and it can miss a lower one, above all in a glass. After one round, a harder search put some charge over 0.1 eV lower in r²SCAN in 18 of 70 random defects, by 0.55 eV on average (19% of those formation energies) and up to 1.3. After two, a third round did so in 8 of 50 others, by 0.47 eV on average (23% of those formation energies) and up to 1.0. A state with fewer than two unpaired electrons had our DFT code's light search for lower electronic states, and its standard one lowered none of 180 such states. In 139 defects, VASP's r²SCAN levels on the same structures differed by 0.02 eV on average (0.8% of the first layer's HSE06 gap).", "notes": ["In HSE06's charge +4, +3 and +2 a neighbouring N has moved into the vacant site and left its own, which makes another defect. So a level between such a charge and another joins two different defects.", "A cell of twice the area moves HSE06's energy of charge +3 by +0.16 eV, so the values aren't converged to better than that.", "HSE06's charge +1 has opposed spins, and is a broken-symmetry state."], "conventions": "Edges, levels and orbitals count from each functional's own valence edge of GaN, where that layer comes nearest to the defect. A formation energy has the Fermi level there, and exchanges atoms with α-Ga. A solid element has its r²SCAN structure, a dense k-mesh, and no spin unless it's Cr, Mn, Fe, Co or Ni. A hybrid's energy for a metal is a doubtful zero, as the program often warned there of an unstable state, and its search lowered Co and Ni by 0.1 to 0.3 eV an atom. Atoms keep their numbers in the clean stack. The near atoms' places count from the defect's centre, with z across the layers. Each is at its periodic image nearest that, so a bond may cross the cell's edge. An IAO charge is an atom's charge in our DFT code's intrinsic atomic orbitals. A distortion includes any shift of whole layers against each other, which so small a cell can exaggerate.", "the_site_in_the_clean_stack_in_HSE06": {"atoms": [{"atom": "Ga25", "bonds_angstrom": ["N 1.944", "N 1.949", "N 1.949", "N 1.961"], "bond_angles_degrees": [108.1, 109.5, 109.6, 109.6, 110.0, 110.0], "iao_charge": 0.85}], "distances_between_its_neighbours_angstrom": [3.16, 3.18, 3.19, 3.19, 3.2, 3.2]}, "band_edges_eV": {"HSE06": {"GaN": {"valence": 0.0, "conduction": 3.21}, "Al₀.₅Ga₀.₅N": {"valence": -0.31, "conduction": 3.84}}, "HISS": {"GaN": {"valence": 0.0, "conduction": 4.06}, "Al₀.₅Ga₀.₅N": {"valence": -0.35, "conduction": 4.71}}, "TASK": {"GaN": {"valence": 0.0, "conduction": 3.11}, "Al₀.₅Ga₀.₅N": {"valence": -0.32, "conduction": 3.85}}, "r²SCAN": {"GaN": {"valence": 0.0, "conduction": 2.36}, "Al₀.₅Ga₀.₅N": {"valence": -0.31, "conduction": 3.05}}, "G₀W₀ from HSE06, in the bulk crystal, on HSE06's scale, with no like correction to the defect's levels": {"known_error": "G₀W₀'s edges aren't shown to be better than the hybrids'. It has no vertex terms or vibrations, its gap of Si is 1.41 eV, or 26% over the 1.12 measured at room temperature, and a start from r²SCAN made seven crystals' gaps 6 to 15% narrower.", "GaN": {"valence": -0.8, "conduction": 3.11}, "Al₀.₅Ga₀.₅N": {"valence": -1.18, "conduction": 3.81}}}, "lowest held charges as the Fermi level rises through the gap of GaN": {"HSE06": ["+4", "+3", "0", "−1", "−2", "−3"], "HISS": ["+4", "+3", "+1", "0", "−1", "−2", "−3"], "TASK": ["+3", "0", "−1", "−2", "−3"], "r²SCAN": ["+3", "0", "−1", "−2", "−3"]}, "charge_transition_levels": [{"charges": "+4/+3", "eV": {"HSE06": 0.04, "HISS": 0.44, "TASK": -0.53, "r²SCAN": -0.47}, "against GaN": {"in the gap": ["HSE06", "HISS"], "under the valence edge": ["TASK", "r²SCAN"]}, "in_HSE06": {"both_charges_can_be_the_lowest": true, "mass_weighted_distortion_angstrom_root_u": 1.8, "from the edges of GaN, eV": {"over_valence": 0.04, "under_conduction": 3.17}, "from the edges of Al₀.₅Ga₀.₅N, eV": {"over_valence": 0.35, "under_conduction": 3.8}, "at the fixed atoms of charge +4": {"vertical_level_eV": 0.74, "relaxation_energy_eV": 0.7}, "at the fixed atoms of charge +3": {"vertical_level_eV": -0.67, "relaxation_energy_eV": 0.7}, "eV in a cell of twice the area": 0.06}}, {"charges": "+3/+2", "eV": {"HSE06": 1.03, "HISS": 1.33, "TASK": 0.48, "r²SCAN": 0.43}, "against GaN": {"in the gap": ["HSE06", "HISS", "TASK", "r²SCAN"]}, "in_HSE06": {"both_charges_can_be_the_lowest": false, "mass_weighted_distortion_angstrom_root_u": 4.3, "note": "The two charges differ in their bonds, so the distortion and any relaxation energy include that rebonding, which may have a barrier.", "from the edges of GaN, eV": {"over_valence": 1.03, "under_conduction": 2.18}, "from the edges of Al₀.₅Ga₀.₅N, eV": {"over_valence": 1.34, "under_conduction": 2.81}, "at the fixed atoms of charge +3": {"vertical_level_eV": 2.09, "relaxation_energy_eV": 1.06}, "at the fixed atoms of charge +2": {"vertical_level_eV": -0.06, "relaxation_energy_eV": 1.09}, "eV in a cell of twice the area": 0.99}}, {"charges": "+3/0", "eV": {"HSE06": 0.84, "HISS": 1.02, "TASK": 0.12, "r²SCAN": 0.11}, "against GaN": {"in the gap": ["HSE06", "HISS", "TASK", "r²SCAN"]}, "in_HSE06": {"both_charges_can_be_the_lowest": true, "mass_weighted_distortion_angstrom_root_u": 11.7, "note": "The two charges differ in their bonds, so the distortion and any relaxation energy include that rebonding, which may have a barrier.", "from the edges of GaN, eV": {"over_valence": 0.84, "under_conduction": 2.37}, "from the edges of Al₀.₅Ga₀.₅N, eV": {"over_valence": 1.15, "under_conduction": 3.0}, "eV in a cell of twice the area": 0.79}}, {"charges": "+2/+1", "eV": {"HSE06": 0.8, "HISS": 0.49, "TASK": -0.16, "r²SCAN": -0.14}, "against GaN": {"in the gap": ["HSE06", "HISS"], "under the valence edge": ["TASK", "r²SCAN"]}, "in_HSE06": {"both_charges_can_be_the_lowest": false, "mass_weighted_distortion_angstrom_root_u": 11.0, "note": "The two charges differ in their bonds, so the distortion and any relaxation energy include that rebonding, which may have a barrier.", "from the edges of GaN, eV": {"over_valence": 0.8, "under_conduction": 2.41}, "from the edges of Al₀.₅Ga₀.₅N, eV": {"over_valence": 1.11, "under_conduction": 3.04}, "at the fixed atoms of charge +2": {"vertical_level_eV": 2.57, "relaxation_energy_eV": 1.77}, "eV in a cell of twice the area": 0.68}}, {"charges": "+1/0", "eV": {"HSE06": 0.69, "HISS": 1.25, "TASK": 0.04, "r²SCAN": 0.03}, "against GaN": {"in the gap": ["HSE06", "HISS", "TASK", "r²SCAN"]}, "in_HSE06": {"both_charges_can_be_the_lowest": false, "mass_weighted_distortion_angstrom_root_u": 1.8, "from the edges of GaN, eV": {"over_valence": 0.69, "under_conduction": 2.52}, "from the edges of Al₀.₅Ga₀.₅N, eV": {"over_valence": 1.0, "under_conduction": 3.14}, "at the fixed atoms of charge +1": {"vertical_level_eV": 1.07, "relaxation_energy_eV": 0.38}, "at the fixed atoms of charge 0": {"vertical_level_eV": 0.22, "relaxation_energy_eV": 0.48}, "eV in a cell of twice the area": 0.69}}, {"charges": "0/−1", "eV": {"HSE06": 1.34, "HISS": 1.73, "TASK": 0.82, "r²SCAN": 0.9}, "against GaN": {"in the gap": ["HSE06", "HISS", "TASK", "r²SCAN"]}, "in_HSE06": {"both_charges_can_be_the_lowest": true, "mass_weighted_distortion_angstrom_root_u": 1.5, "from the edges of GaN, eV": {"over_valence": 1.34, "under_conduction": 1.87}, "from the edges of Al₀.₅Ga₀.₅N, eV": {"over_valence": 1.66, "under_conduction": 2.49}, "at the fixed atoms of charge 0": {"vertical_level_eV": 1.82, "relaxation_energy_eV": 0.48}, "at the fixed atoms of charge −1": {"vertical_level_eV": 0.86, "relaxation_energy_eV": 0.49}, "eV in a cell of twice the area": 1.37}}, {"charges": "−1/−2", "eV": {"HSE06": 1.77, "HISS": 2.2, "TASK": 1.25, "r²SCAN": 1.3}, "against GaN": {"in the gap": ["HSE06", "HISS", "TASK", "r²SCAN"]}, "in_HSE06": {"both_charges_can_be_the_lowest": true, "mass_weighted_distortion_angstrom_root_u": 1.6, "from the edges of GaN, eV": {"over_valence": 1.77, "under_conduction": 1.44}, "from the edges of Al₀.₅Ga₀.₅N, eV": {"over_valence": 2.08, "under_conduction": 2.07}, "at the fixed atoms of charge −1": {"vertical_level_eV": 2.42, "relaxation_energy_eV": 0.65}, "at the fixed atoms of charge −2": {"vertical_level_eV": 1.21, "relaxation_energy_eV": 0.56}, "eV in a cell of twice the area": 1.78}}, {"charges": "−2/−3", "eV": {"HSE06": 2.23, "HISS": 2.69, "TASK": 1.73, "r²SCAN": 1.75}, "against GaN": {"in the gap": ["HSE06", "HISS", "TASK", "r²SCAN"]}, "in_HSE06": {"both_charges_can_be_the_lowest": true, "mass_weighted_distortion_angstrom_root_u": 1.8, "from the edges of GaN, eV": {"over_valence": 2.23, "under_conduction": 0.98}, "from the edges of Al₀.₅Ga₀.₅N, eV": {"over_valence": 2.54, "under_conduction": 1.6}, "at the fixed atoms of charge −2": {"vertical_level_eV": 2.95, "relaxation_energy_eV": 0.72}, "at the fixed atoms of charge −3": {"vertical_level_eV": 1.65, "relaxation_energy_eV": 0.58}, "eV in a cell of twice the area": 2.23}}], "U = E(q+1) + E(q−1) − 2E(q), in eV, by q": {"+3": {"HSE06": 0.99, "HISS": 0.89, "TASK": 1.01, "r²SCAN": 0.9}, "+2": {"HSE06": -0.23, "HISS": -0.85, "TASK": -0.64, "r²SCAN": -0.57}, "+1": {"HSE06": -0.11, "HISS": 0.76, "TASK": 0.2, "r²SCAN": 0.17}, "0": {"HSE06": 0.65, "HISS": 0.49, "TASK": 0.78, "r²SCAN": 0.87}, "−1": {"HSE06": 0.42, "HISS": 0.47, "TASK": 0.43, "r²SCAN": 0.4}, "−2": {"HSE06": 0.46, "HISS": 0.49, "TASK": 0.48, "r²SCAN": 0.45}}, "charge_states": [{"charge": "+4", "formation_energy_eV": {"HSE06": 5.34, "HISS": 4.51, "r²SCAN": 7.66}, "in_HSE06": {"net_spin_moment_mu_B": 1, "atoms": [{"atom": "N14", "bonds_angstrom": {"N41": 1.261, "N5": 1.392}, "bond_angles_degrees": [121.0], "iao_charge": 0.07, "iao_charge_in_the_clean_stack": -0.86}, {"atom": "N5", "bonds_angstrom": {"N14": 1.392, "Ga17": 2.067, "Ga32": 2.078, "Al309": 2.079}, "bond_angles_degrees": [98.4, 102.7, 103.0, 105.9, 121.4, 122.6], "iao_charge": -0.55, "iao_charge_in_the_clean_stack": -0.91}, {"atom": "N1", "bonds_angstrom": {"Al305": 1.905, "Ga29": 1.919, "Ga21": 1.931}, "bond_angles_degrees": [115.0, 116.1, 116.3], "iao_charge": -0.63, "iao_charge_in_the_clean_stack": -0.91}, {"atom": "N41", "bonds_angstrom": {"N14": 1.261, "Ga53": 2.033, "Ga62": 2.145}, "bond_angles_degrees": [107.4, 118.1, 120.2], "iao_charge": -0.36, "iao_charge_in_the_clean_stack": -0.85}, {"atom": "Ga18", "bonds_angstrom": {"N10": 1.856, "N6": 1.862, "N34": 1.875}, "bond_angles_degrees": [116.3, 118.6, 119.4], "iao_charge": 0.91, "iao_charge_in_the_clean_stack": 0.85}, {"atom": "Ga23", "bonds_angstrom": {"N11": 1.858, "N3": 1.865, "N39": 1.874}, "bond_angles_degrees": [116.2, 117.6, 118.9], "iao_charge": 0.9, "iao_charge_in_the_clean_stack": 0.85}, {"atom": "Ga318", "bonds_angstrom": {"N290": 1.883, "N297": 1.885, "N295": 1.887}, "bond_angles_degrees": [118.3, 120.6, 120.7], "iao_charge": 0.89, "iao_charge_in_the_clean_stack": 0.85}, {"atom": "Ga49", "bonds_angstrom": {"N37": 1.866, "N65": 1.869, "N45": 1.877}, "bond_angles_degrees": [116.7, 117.0, 118.4], "iao_charge": 0.9, "iao_charge_in_the_clean_stack": 0.85}], "distances_across_the_defect_angstrom": {"N14–N41": 1.26, "N14–N5": 1.39, "N5–N41": 2.31, "N14–N1": 2.9, "N5–N1": 3.3, "N1–N41": 3.37}, "new_bonds_angstrom": {"N5–N14": 1.39, "N14–N41": 1.26}, "broken_bonds_angstrom": {"N14–Ga18": 3.82, "N14–Ga23": 3.08, "N14–Ga318": 3.8, "N41–Ga49": 2.89}, "largest_move_of_a_host_atom_angstrom": {"within 5 Å": 2.0, "beyond": 0.11}, "hirshfeld_spins": {"N1": 0.75}, "hyperfine_couplings_MHz": [{"atom": "Ga29", "isotope": "Ga-69", "isotropic": -113.9, "principal_values": [-116.0, -114.6, -111.2]}, {"atom": "Ga21", "isotope": "Ga-69", "isotropic": -108.0, "principal_values": [-109.9, -108.3, -105.9]}, {"atom": "N1", "isotope": "N-14", "isotropic": 31.2, "principal_values": [-8.0, -7.5, 109.0]}, {"atom": "Al305", "isotope": "Al-27", "isotropic": -27.3, "principal_values": [-29.2, -28.4, -24.3]}], "localised_orbitals": [{"eV": 0.63, "spin": "down", "filling": 0.0, "share_on_the_near_atoms": 0.83, "largest_shares": {"N1": 0.65}}, {"eV": 1.49, "spin": "up", "filling": 0.0, "share_on_the_near_atoms": 0.8, "largest_shares": {"N14": 0.3, "N41": 0.21, "N5": 0.07, "Ga23": 0.06}}, {"eV": 1.52, "spin": "down", "filling": 0.0, "share_on_the_near_atoms": 0.78, "largest_shares": {"N14": 0.28, "N41": 0.18, "Ga23": 0.06, "N5": 0.06}}], "included_correction_for_periodic_images_eV": 1.4, "near_atoms_angstrom": {"N14": [-0.2, 0.63, 0.2], "N41": [-0.18, 0.45, 1.45], "N5": [-1.4, 0.88, -0.46], "N1": [0.01, -2.09, -0.76], "Al309": [-1.51, 0.91, -2.53], "N297": [0.0, -0.04, -3.13], "Ga62": [1.61, 0.98, 2.51], "Ga17": [-3.18, -0.03, 0.07], "Ga21": [-1.63, -2.77, 0.01], "Ga29": [1.63, -2.78, -0.01], "Al305": [0.03, -1.87, -2.65], "Ga53": [-1.76, 1.01, 2.6], "Ga32": [-1.61, 2.88, 0.05], "Ga49": [-0.01, -2.16, 2.7], "Ga23": [1.59, 3.12, 0.1], "Ga18": [3.52, -0.18, 0.09], "Ga318": [1.63, 0.91, -3.11], "N34": [3.16, 0.0, 1.92], "N45": [1.59, -2.75, 1.94], "N37": [-1.62, -2.75, 1.95], "N10": [3.2, -1.86, -0.65], "N11": [-0.01, 3.72, -0.63], "N39": [1.59, 2.81, 1.95], "N295": [1.64, 2.8, -3.2], "N290": [3.27, 0.0, -3.21], "N65": [-0.01, -1.84, 4.54], "N3": [3.19, 3.66, -0.68], "N6": [4.8, 0.93, -0.68]}}, "change of HSE06's formation energy in a cell of twice the area, eV": 0.14, "higher_forms_without_the_electronic_search": {"HSE06": [{"eV_higher": 0.08, "net_spin_moment_mu_B": 1, "new_bonds_angstrom": {"N5–N14": 1.38, "N5–N41": 1.27, "N261–Al309": 2.25}, "broken_bonds_angstrom": {"N5–Ga17": 3.81, "N5–Ga32": 3.08, "N5–Al309": 4.0, "N41–Ga49": 2.85}}], "r²SCAN": [{"eV_higher": 0.1, "net_spin_moment_mu_B": 1, "new_bonds_angstrom": {"N5–N14": 1.39, "N5–N41": 1.28, "N261–Al309": 2.27}, "broken_bonds_angstrom": {"N5–Ga17": 3.78, "N5–Ga32": 3.09, "N5–Al309": 3.98, "N41–Ga49": 2.79}}]}}, {"charge": "+3", "formation_energy_eV": {"HSE06": 5.37, "HISS": 4.95, "r²SCAN": 7.18}, "in_HSE06": {"net_spin_moment_mu_B": 0, "atoms": [{"atom": "N14", "bonds_angstrom": {"N41": 1.261, "N5": 1.398}, "bond_angles_degrees": [120.7], "iao_charge": 0.1, "iao_charge_in_the_clean_stack": -0.86}, {"atom": "N5", "bonds_angstrom": {"N14": 1.398, "Ga32": 2.057, "Ga17": 2.061, "Al309": 2.076}, "bond_angles_degrees": [97.7, 102.1, 103.5, 106.9, 121.1, 123.0], "iao_charge": -0.55, "iao_charge_in_the_clean_stack": -0.91}, {"atom": "N1", "bonds_angstrom": {"Al305": 1.818, "Ga29": 1.846, "Ga21": 1.858}, "bond_angles_degrees": [111.8, 112.8, 113.0], "iao_charge": -0.99, "iao_charge_in_the_clean_stack": -0.91}, {"atom": "N41", "bonds_angstrom": {"N14": 1.261, "Ga53": 2.019, "Ga62": 2.11}, "bond_angles_degrees": [108.8, 117.4, 119.8], "iao_charge": -0.36, "iao_charge_in_the_clean_stack": -0.85}, {"atom": "Ga18", "bonds_angstrom": {"N10": 1.851, "N6": 1.869, "N34": 1.88}, "bond_angles_degrees": [116.7, 117.7, 119.7], "iao_charge": 0.92, "iao_charge_in_the_clean_stack": 0.85}, {"atom": "Ga23", "bonds_angstrom": {"N11": 1.855, "N3": 1.867, "N39": 1.876}, "bond_angles_degrees": [116.3, 117.0, 119.2], "iao_charge": 0.89, "iao_charge_in_the_clean_stack": 0.85}, {"atom": "Ga318", "bonds_angstrom": {"N297": 1.877, "N290": 1.886, "N295": 1.891}, "bond_angles_degrees": [117.6, 120.8, 120.8], "iao_charge": 0.89, "iao_charge_in_the_clean_stack": 0.85}, {"atom": "Ga49", "bonds_angstrom": {"N37": 1.862, "N45": 1.873, "N65": 1.884}, "bond_angles_degrees": [116.0, 116.2, 119.1], "iao_charge": 0.91, "iao_charge_in_the_clean_stack": 0.85}], "distances_across_the_defect_angstrom": {"N14–N41": 1.26, "N14–N5": 1.4, "N5–N41": 2.31, "N14–N1": 2.8, "N5–N1": 3.2, "N1–N41": 3.27}, "new_bonds_angstrom": {"N5–N14": 1.4, "N14–N41": 1.26}, "broken_bonds_angstrom": {"N14–Ga18": 3.81, "N14–Ga23": 3.03, "N14–Ga318": 3.77, "N41–Ga49": 2.9}, "largest_move_of_a_host_atom_angstrom": {"within 5 Å": 1.99, "beyond": 0.1}, "localised_orbitals": [{"eV": -0.46, "spin": "both", "filling": 1.0, "share_on_the_near_atoms": 0.76, "largest_shares": {"N1": 0.6}}, {"eV": 1.91, "spin": "both", "filling": 0.0, "share_on_the_near_atoms": 0.78, "largest_shares": {"N14": 0.28, "N41": 0.18, "Ga23": 0.07, "Ga49": 0.06}}, {"eV": 2.26, "spin": "both", "filling": 0.0, "share_on_the_near_atoms": 0.61, "largest_shares": {"Ga18": 0.18, "Ga23": 0.11, "N14": 0.1, "Ga318": 0.08}}], "included_correction_for_periodic_images_eV": 0.76, "near_atoms_angstrom": {"N14": [-0.19, 0.67, 0.22], "N41": [-0.17, 0.48, 1.47], "N5": [-1.4, 0.9, -0.45], "N1": [0.01, -1.96, -0.71], "Al309": [-1.5, 0.9, -2.52], "Ga62": [1.6, 0.98, 2.5], "Ga21": [-1.54, -2.73, -0.03], "N297": [0.0, -0.04, -3.14], "Al305": [0.03, -1.88, -2.52], "Ga29": [1.55, -2.74, -0.05], "Ga17": [-3.16, -0.04, 0.07], "Ga53": [-1.76, 1.01, 2.59], "Ga32": [-1.61, 2.89, 0.05], "Ga49": [-0.02, -2.15, 2.67], "Ga23": [1.58, 3.12, 0.1], "Ga18": [3.51, -0.2, 0.08], "Ga318": [1.62, 0.9, -3.08], "N34": [3.15, 0.0, 1.92], "N45": [1.6, -2.76, 1.94], "N37": [-1.62, -2.75, 1.95], "N10": [3.21, -1.87, -0.64], "N11": [-0.01, 3.72, -0.63], "N39": [1.59, 2.82, 1.95], "N295": [1.64, 2.79, -3.2], "N290": [3.27, 0.0, -3.21], "N65": [-0.01, -1.84, 4.53], "N3": [3.2, 3.65, -0.68], "N6": [4.8, 0.92, -0.68]}}, "change of HSE06's formation energy in a cell of twice the area, eV": 0.16, "higher_forms_without_the_electronic_search": {"HSE06": [{"eV_higher": 0.12, "net_spin_moment_mu_B": 0, "new_bonds_angstrom": {"N1–N14": 1.54, "N5–N14": 1.53, "N14–N41": 1.55}, "broken_bonds_angstrom": {"N14–Ga18": 3.66, "N14–Ga23": 3.66, "N14–Ga318": 3.76}}], "r²SCAN": [{"eV_higher": 0.03, "net_spin_moment_mu_B": 0, "new_bonds_angstrom": {"N1–N14": 1.43, "N14–N41": 1.28}, "broken_bonds_angstrom": {"N14–Ga18": 3.05, "N14–Ga23": 3.74, "N14–Ga318": 3.74, "N41–Ga53": 2.82}}, {"eV_higher": 0.16, "net_spin_moment_mu_B": 0, "new_bonds_angstrom": {"N1–N14": 1.57, "N5–N14": 1.56, "N14–N41": 1.59}, "broken_bonds_angstrom": {"N14–Ga18": 3.63, "N14–Ga23": 3.63, "N14–Ga318": 3.7}}, {"eV_higher": 0.25, "net_spin_moment_mu_B": 0, "new_bonds_angstrom": {"N14–N41": 1.19}, "broken_bonds_angstrom": {"N14–Ga18": 3.39, "N14–Ga23": 3.37, "N14–Ga318": 3.89}}, {"eV_higher": 0.37, "net_spin_moment_mu_B": 0, "new_bonds_angstrom": {"N1–N41": 1.58, "N5–N41": 1.58, "N14–N41": 1.56}, "broken_bonds_angstrom": {"N41–Ga49": 3.58, "N41–Ga53": 3.57, "N41–Ga62": 3.58}}]}}, {"charge": "+2", "formation_energy_eV": {"HSE06": 6.4, "HISS": 6.28, "r²SCAN": 7.61}, "in_HSE06": {"net_spin_moment_mu_B": 1, "atoms": [{"atom": "N14", "bonds_angstrom": {"N41": 1.43, "N5": 1.447}, "bond_angles_degrees": [119.3], "iao_charge": -0.05, "iao_charge_in_the_clean_stack": -0.86}, {"atom": "N5", "bonds_angstrom": {"N14": 1.447, "Ga32": 2.012, "Ga17": 2.035, "Al309": 2.08}, "bond_angles_degrees": [100.3, 100.6, 102.2, 106.8, 121.0, 123.4], "iao_charge": -0.56, "iao_charge_in_the_clean_stack": -0.91}, {"atom": "N1", "bonds_angstrom": {"Al305": 1.807, "Ga29": 1.846, "Ga21": 1.858}, "bond_angles_degrees": [112.6, 113.9, 114.0], "iao_charge": -0.99, "iao_charge_in_the_clean_stack": -0.91}, {"atom": "N41", "bonds_angstrom": {"N14": 1.43, "Ga53": 1.984, "Ga62": 2.031, "Ga49": 2.172}, "bond_angles_degrees": [98.7, 103.3, 107.1, 107.2, 111.2, 127.4], "iao_charge": -0.51, "iao_charge_in_the_clean_stack": -0.85}, {"atom": "Ga18", "bonds_angstrom": {"N10": 1.856, "N6": 1.876, "N34": 1.876}, "bond_angles_degrees": [117.5, 117.9, 118.4], "iao_charge": 0.91, "iao_charge_in_the_clean_stack": 0.85}, {"atom": "Ga23", "bonds_angstrom": {"N11": 1.857, "N39": 1.873, "N3": 1.886}, "bond_angles_degrees": [116.1, 116.7, 117.1], "iao_charge": 0.88, "iao_charge_in_the_clean_stack": 0.85}, {"atom": "Ga318", "bonds_angstrom": {"N297": 1.876, "N290": 1.886, "N295": 1.891}, "bond_angles_degrees": [117.3, 120.7, 120.7], "iao_charge": 0.89, "iao_charge_in_the_clean_stack": 0.85}], "distances_across_the_defect_angstrom": {"N14–N41": 1.43, "N14–N5": 1.45, "N5–N41": 2.48, "N14–N1": 2.8, "N5–N1": 3.21, "N1–N41": 3.26}, "new_bonds_angstrom": {"N5–N14": 1.45, "N14–N41": 1.43}, "broken_bonds_angstrom": {"N14–Ga18": 3.71, "N14–Ga23": 2.98, "N14–Ga318": 3.78}, "largest_move_of_a_host_atom_angstrom": {"within 5 Å": 1.97, "beyond": 0.1}, "hirshfeld_spins": {"N14": 0.59}, "hyperfine_couplings_MHz": [{"atom": "Ga49", "isotope": "Ga-69", "isotropic": 176.4, "principal_values": [162.8, 163.2, 203.2]}, {"atom": "Ga32", "isotope": "Ga-69", "isotropic": 157.3, "principal_values": [146.5, 148.1, 177.2]}, {"atom": "N14", "isotope": "N-14", "isotropic": 55.4, "principal_values": [17.0, 17.2, 132.1]}, {"atom": "N1", "isotope": "N-14", "isotropic": 5.7, "principal_values": [4.0, 4.0, 9.0]}], "localised_orbitals": [{"eV": -0.29, "spin": "up", "filling": 1.0, "share_on_the_near_atoms": 0.72, "largest_shares": {"N1": 0.33, "N14": 0.11, "N41": 0.1, "N5": 0.07}}, {"eV": -0.06, "spin": "down", "filling": 1.0, "share_on_the_near_atoms": 0.77, "largest_shares": {"N1": 0.6}}, {"eV": 0.12, "spin": "up", "filling": 1.0, "share_on_the_near_atoms": 0.81, "largest_shares": {"N1": 0.29, "N14": 0.25, "N41": 0.08, "N5": 0.07}}, {"eV": 2.42, "spin": "up", "filling": 0.0, "share_on_the_near_atoms": 0.58, "largest_shares": {"Ga18": 0.2, "Ga23": 0.17, "Ga318": 0.1, "N14": 0.06}}, {"eV": 2.43, "spin": "down", "filling": 0.0, "share_on_the_near_atoms": 0.6, "largest_shares": {"Ga23": 0.18, "Ga18": 0.17, "N14": 0.09, "Ga318": 0.09}}, {"eV": 2.82, "spin": "down", "filling": 0.0, "share_on_the_near_atoms": 0.82, "largest_shares": {"N14": 0.44, "N5": 0.07, "N41": 0.07}}], "included_correction_for_periodic_images_eV": 0.34, "near_atoms_angstrom": {"N14": [-0.12, 0.59, 0.29], "N5": [-1.37, 0.87, -0.39], "N41": [-0.14, 0.2, 1.66], "N1": [0.0, -2.01, -0.72], "Al309": [-1.49, 0.88, -2.46], "Ga49": [-0.04, -1.81, 2.47], "Ga62": [1.54, 0.96, 2.52], "Ga17": [-3.12, -0.05, 0.08], "N297": [0.0, -0.06, -3.13], "Al305": [0.02, -1.9, -2.52], "Ga21": [-1.56, -2.75, -0.03], "Ga29": [1.55, -2.76, -0.04], "Ga32": [-1.6, 2.82, 0.06], "Ga53": [-1.69, 1.0, 2.61], "Ga23": [1.56, 3.05, 0.12], "Ga18": [3.5, -0.2, 0.1], "Ga318": [1.62, 0.89, -3.06], "N34": [3.15, 0.02, 1.93], "N11": [-0.02, 3.7, -0.62], "N10": [3.21, -1.87, -0.65], "N39": [1.58, 2.81, 1.97], "N295": [1.64, 2.78, -3.2], "N290": [3.27, -0.01, -3.21], "N3": [3.18, 3.62, -0.66], "N6": [4.8, 0.91, -0.67]}}, "change of HSE06's formation energy in a cell of twice the area, eV": 0.13, "higher_forms_without_the_electronic_search": {"HSE06": [{"eV_higher": 0.11, "net_spin_moment_mu_B": 1, "new_bonds_angstrom": {"N1–N41": 1.44, "N5–N41": 1.44, "N14–N41": 1.43}, "broken_bonds_angstrom": {"N41–Ga49": 3.54, "N41–Ga53": 3.54, "N41–Ga62": 3.54}}], "r²SCAN": [{"eV_higher": 0.17, "net_spin_moment_mu_B": 1, "new_bonds_angstrom": {"N1–N41": 1.46, "N5–N41": 1.46, "N14–N41": 1.44}, "broken_bonds_angstrom": {"N41–Ga49": 3.51, "N41–Ga53": 3.51, "N41–Ga62": 3.51}}, {"eV_higher": 0.57, "net_spin_moment_mu_B": 1, "new_bonds_angstrom": {"N1–N14": 1.25}, "broken_bonds_angstrom": {"N1–Ga21": 3.35, "N14–Ga23": 3.39}}]}}, {"charge": "+1", "formation_energy_eV": {"HSE06": 7.2, "HISS": 6.77, "r²SCAN": 7.47}, "in_HSE06": {"net_spin_moment_mu_B": 0, "atoms": [{"atom": "N14", "bonds_angstrom": {"Ga23": 1.931, "Ga18": 1.932, "Ga318": 1.948}, "bond_angles_degrees": [114.6, 114.7, 116.9], "iao_charge": -0.58, "iao_charge_in_the_clean_stack": -0.86}, {"atom": "N5", "bonds_angstrom": {"Al309": 1.904, "Ga17": 1.935, "Ga32": 1.937}, "bond_angles_degrees": [115.2, 115.7, 116.0], "iao_charge": -0.62, "iao_charge_in_the_clean_stack": -0.91}, {"atom": "N1", "bonds_angstrom": {"Al305": 1.905, "Ga21": 1.935, "Ga29": 1.938}, "bond_angles_degrees": [115.4, 115.7, 116.0], "iao_charge": -0.62, "iao_charge_in_the_clean_stack": -0.91}, {"atom": "N41", "bonds_angstrom": {"Ga62": 1.938, "Ga49": 1.939, "Ga53": 1.94}, "bond_angles_degrees": [115.9, 116.0, 116.1], "iao_charge": -0.58, "iao_charge_in_the_clean_stack": -0.85}], "distances_across_the_defect_angstrom": {"N14–N41": 3.58, "N5–N1": 3.6, "N14–N5": 3.6, "N14–N1": 3.61, "N1–N41": 3.62, "N5–N41": 3.62}, "largest_move_of_a_host_atom_angstrom": {"within 5 Å": 0.26, "beyond": 0.03}, "hirshfeld_spins": {"N14": 0.76, "N1": 0.75, "N5": -0.75, "N41": -0.75}, "localised_orbitals": [{"eV": 1.25, "spin": "up", "filling": 0.0, "share_on_the_near_atoms": 0.8, "largest_shares": {"N41": 0.38, "N5": 0.31}}, {"eV": 1.3, "spin": "down", "filling": 0.0, "share_on_the_near_atoms": 0.82, "largest_shares": {"N1": 0.4, "N14": 0.29}}, {"eV": 1.71, "spin": "up", "filling": 0.0, "share_on_the_near_atoms": 0.82, "largest_shares": {"N5": 0.4, "N41": 0.33}}], "included_correction_for_periodic_images_eV": 0.1, "near_atoms_angstrom": {"N14": [1.81, 1.05, -0.69], "N1": [0.0, -2.08, -0.74], "N5": [-1.8, 1.04, -0.74], "N41": [0.01, 0.0, 2.22], "N297": [-0.03, -0.02, -3.12], "Ga318": [1.6, 0.93, -2.63], "Al305": [0.0, -1.85, -2.63], "Ga17": [-3.21, -0.02, 0.03], "Al309": [-1.6, 0.93, -2.63], "Ga21": [-1.63, -2.77, 0.03], "Ga29": [1.64, -2.77, 0.02], "Ga32": [-1.59, 2.81, 0.02], "Ga53": [-1.64, 0.95, 2.62], "Ga49": [0.01, -1.89, 2.62], "Ga18": [3.24, -0.03, 0.03], "Ga62": [1.65, 0.95, 2.62], "Ga23": [1.6, 2.82, 0.03]}}, "change of HSE06's formation energy in a cell of twice the area, eV": 0.0, "higher_forms_without_the_electronic_search": {"HSE06": [{"eV_higher": 0.05, "net_spin_moment_mu_B": 4}], "r²SCAN": [{"eV_higher": 0.06, "net_spin_moment_mu_B": 4}, {"eV_higher": 0.6, "net_spin_moment_mu_B": 0, "new_bonds_angstrom": {"N1–N14": 1.57, "N5–N14": 1.56, "N14–N41": 1.59}, "broken_bonds_angstrom": {"N14–Ga18": 3.33, "N14–Ga23": 3.35, "N14–Ga318": 3.33}}, {"eV_higher": 0.94, "net_spin_moment_mu_B": 0, "new_bonds_angstrom": {"N1–N14": 1.24}, "broken_bonds_angstrom": {"N1–Ga21": 3.35, "N14–Ga23": 3.38}}, {"eV_higher": 0.99, "net_spin_moment_mu_B": 2, "new_bonds_angstrom": {"N1–N41": 1.44, "N14–N41": 1.42}, "broken_bonds_angstrom": {"N41–Ga49": 3.35, "N41–Ga53": 3.6, "N41–Ga62": 3.35}}, {"eV_higher": 1.48, "net_spin_moment_mu_B": 0}, {"eV_higher": 1.98, "net_spin_moment_mu_B": 0, "new_bonds_angstrom": {"N14–N41": 1.28}, "broken_bonds_angstrom": {"N14–Ga18": 2.53, "N14–Ga23": 2.61, "N14–Ga318": 3.78}}, {"eV_higher": 2.37, "net_spin_moment_mu_B": 0, "new_bonds_angstrom": {"N6–N14": 1.7}, "broken_bonds_angstrom": {"N6–Ga26": 2.96}}]}}, {"charge": "0", "formation_energy_eV": {"HSE06": 7.9, "HISS": 8.02, "r²SCAN": 7.5}, "in_HSE06": {"net_spin_moment_mu_B": 3, "atoms": [{"atom": "N14", "bonds_angstrom": {"Ga18": 1.921, "Ga23": 1.922, "Ga318": 1.933}, "bond_angles_degrees": [114.7, 114.7, 116.4], "iao_charge": -0.6, "iao_charge_in_the_clean_stack": -0.86}, {"atom": "N5", "bonds_angstrom": {"Al309": 1.889, "Ga17": 1.924, "Ga32": 1.927}, "bond_angles_degrees": [114.9, 115.8, 116.1], "iao_charge": -0.65, "iao_charge_in_the_clean_stack": -0.91}, {"atom": "N1", "bonds_angstrom": {"Al305": 1.89, "Ga21": 1.925, "Ga29": 1.926}, "bond_angles_degrees": [114.9, 115.8, 116.1], "iao_charge": -0.65, "iao_charge_in_the_clean_stack": -0.91}, {"atom": "N41", "bonds_angstrom": {"Ga62": 1.889, "Ga53": 1.889, "Ga49": 1.889}, "bond_angles_degrees": [112.5, 112.5, 112.5], "iao_charge": -0.83, "iao_charge_in_the_clean_stack": -0.85}], "distances_across_the_defect_angstrom": {"N14–N41": 3.42, "N1–N41": 3.46, "N5–N41": 3.46, "N5–N1": 3.58, "N14–N5": 3.58, "N14–N1": 3.58}, "largest_move_of_a_host_atom_angstrom": {"within 5 Å": 0.24, "beyond": 0.02}, "hirshfeld_spins": {"N14": 0.72, "N1": 0.71, "N5": 0.7, "N41": 0.26}, "hyperfine_couplings_MHz": [{"atom": "N14", "isotope": "N-14", "isotropic": 12.5, "principal_values": [0.1, 0.1, 37.4]}, {"atom": "N5", "isotope": "N-14", "isotropic": 11.4, "principal_values": [-0.9, -0.7, 35.9]}, {"atom": "N1", "isotope": "N-14", "isotropic": 11.4, "principal_values": [-1.0, -0.8, 35.8]}, {"atom": "N41", "isotope": "N-14", "isotropic": 10.8, "principal_values": [6.2, 6.3, 19.9]}], "localised_orbitals": [{"eV": 0.34, "spin": "down", "filling": 1.0, "share_on_the_near_atoms": 0.75, "largest_shares": {"N41": 0.45, "N5": 0.07, "N1": 0.07}}, {"eV": 1.63, "spin": "down", "filling": 0.0, "share_on_the_near_atoms": 0.83, "largest_shares": {"N41": 0.22, "N5": 0.2, "N1": 0.19, "N14": 0.12}}, {"eV": 2.01, "spin": "down", "filling": 0.0, "share_on_the_near_atoms": 0.83, "largest_shares": {"N1": 0.36, "N5": 0.26, "N14": 0.11}}, {"eV": 2.1, "spin": "down", "filling": 0.0, "share_on_the_near_atoms": 0.83, "largest_shares": {"N14": 0.42, "N5": 0.2, "N1": 0.11}}], "included_correction_for_periodic_images_eV": 0.0, "near_atoms_angstrom": {"N41": [0.01, 0.0, 2.05], "N14": [1.79, 1.04, -0.68], "N1": [0.0, -2.06, -0.73], "N5": [-1.78, 1.04, -0.73], "N297": [-0.03, -0.02, -3.13], "Ga49": [0.01, -1.81, 2.58], "Ga53": [-1.56, 0.91, 2.58], "Ga62": [1.58, 0.91, 2.57], "Ga318": [1.6, 0.92, -2.6], "Al305": [0.0, -1.84, -2.6], "Al309": [-1.59, 0.92, -2.6], "Ga17": [-3.2, -0.02, 0.04], "Ga21": [-1.62, -2.76, 0.04], "Ga29": [1.63, -2.76, 0.03], "Ga32": [-1.58, 2.79, 0.03], "Ga18": [3.22, -0.02, 0.04], "Ga23": [1.59, 2.81, 0.04]}}, "change of HSE06's formation energy in a cell of twice the area, eV": 0.0, "higher_forms_without_the_electronic_search": {"HSE06": [{"eV_higher": 0.09, "net_spin_moment_mu_B": 1}], "r²SCAN": [{"eV_higher": 0.15, "net_spin_moment_mu_B": 1}]}}, {"charge": "−1", "formation_energy_eV": {"HSE06": 9.24, "HISS": 9.75, "r²SCAN": 8.4}, "in_HSE06": {"net_spin_moment_mu_B": 2, "atoms": [{"atom": "N14", "bonds_angstrom": {"Ga18": 1.92, "Ga23": 1.922, "Ga318": 1.929}, "bond_angles_degrees": [115.1, 115.9, 116.8], "iao_charge": -0.58, "iao_charge_in_the_clean_stack": -0.86}, {"atom": "N5", "bonds_angstrom": {"Al309": 1.803, "Ga17": 1.857, "Ga32": 1.86}, "bond_angles_degrees": [112.2, 114.2, 114.5], "iao_charge": -0.97, "iao_charge_in_the_clean_stack": -0.91}, {"atom": "N1", "bonds_angstrom": {"Al305": 1.887, "Ga29": 1.925, "Ga21": 1.925}, "bond_angles_degrees": [115.2, 116.3, 116.9], "iao_charge": -0.63, "iao_charge_in_the_clean_stack": -0.91}, {"atom": "N41", "bonds_angstrom": {"Ga62": 1.856, "Ga49": 1.857, "Ga53": 1.867}, "bond_angles_degrees": [113.2, 113.3, 114.2], "iao_charge": -0.9, "iao_charge_in_the_clean_stack": -0.85}], "distances_across_the_defect_angstrom": {"N5–N41": 3.46, "N14–N41": 3.47, "N1–N41": 3.51, "N5–N1": 3.52, "N14–N5": 3.52, "N14–N1": 3.61}, "largest_move_of_a_host_atom_angstrom": {"within 5 Å": 0.26, "beyond": 0.05}, "hirshfeld_spins": {"N14": 0.74, "N1": 0.73}, "hyperfine_couplings_MHz": [{"atom": "N14", "isotope": "N-14", "isotropic": 18.9, "principal_values": [-0.5, -0.3, 57.6]}, {"atom": "N1", "isotope": "N-14", "isotropic": 17.3, "principal_values": [-2.0, -1.7, 55.5]}, {"atom": "Al305", "isotope": "Al-27", "isotropic": -14.1, "principal_values": [-15.0, -14.6, -12.7]}, {"atom": "N5", "isotope": "N-14", "isotropic": 3.4, "principal_values": [1.7, 1.9, 6.6]}], "localised_orbitals": [{"eV": 0.44, "spin": "down", "filling": 1.0, "share_on_the_near_atoms": 0.72, "largest_shares": {"N41": 0.31, "N5": 0.23}}, {"eV": 0.44, "spin": "up", "filling": 1.0, "share_on_the_near_atoms": 0.7, "largest_shares": {"N41": 0.34, "N5": 0.24}}, {"eV": 0.81, "spin": "up", "filling": 1.0, "share_on_the_near_atoms": 0.76, "largest_shares": {"N5": 0.38, "N41": 0.29}}, {"eV": 1.05, "spin": "down", "filling": 1.0, "share_on_the_near_atoms": 0.78, "largest_shares": {"N5": 0.38, "N41": 0.3}}, {"eV": 2.22, "spin": "down", "filling": 0.0, "share_on_the_near_atoms": 0.83, "largest_shares": {"N1": 0.41, "N14": 0.22}}, {"eV": 2.5, "spin": "down", "filling": 0.0, "share_on_the_near_atoms": 0.83, "largest_shares": {"N14": 0.46, "N1": 0.27}}], "included_correction_for_periodic_images_eV": 0.09, "near_atoms_angstrom": {"N41": [0.03, -0.01, 2.1], "N5": [-1.71, 0.99, -0.72], "N14": [1.81, 1.05, -0.69], "N1": [0.0, -2.08, -0.74], "Ga53": [-1.54, 0.9, 2.55], "Ga17": [-3.13, 0.03, 0.01], "Al309": [-1.61, 0.93, -2.52], "Ga32": [-1.59, 2.71, -0.01], "N297": [-0.03, -0.01, -3.14], "Ga49": [0.01, -1.8, 2.59], "Ga62": [1.57, 0.9, 2.59], "Ga318": [1.58, 0.92, -2.6], "Al305": [-0.01, -1.83, -2.61], "Ga21": [-1.63, -2.74, 0.04], "Ga29": [1.63, -2.76, 0.04], "Ga23": [1.57, 2.8, 0.04], "Ga18": [3.22, -0.02, 0.05]}}, "change of HSE06's formation energy in a cell of twice the area, eV": 0.02, "higher_forms_without_the_electronic_search": {"r²SCAN": [{"eV_higher": 0.66, "net_spin_moment_mu_B": 0}, {"eV_higher": 2.13, "net_spin_moment_mu_B": 0, "new_bonds_angstrom": {"N6–N14": 1.71}, "broken_bonds_angstrom": {"N6–Ga26": 2.94}}, {"eV_higher": 2.45, "net_spin_moment_mu_B": 0, "new_bonds_angstrom": {"N5–Ga53": 2.07, "N41–N69": 1.7}, "broken_bonds_angstrom": {"Ga53–N69": 2.74}}]}}, {"charge": "−2", "formation_energy_eV": {"HSE06": 11.01, "HISS": 11.95, "r²SCAN": 9.69}, "in_HSE06": {"net_spin_moment_mu_B": 1, "atoms": [{"atom": "N14", "bonds_angstrom": {"Ga18": 1.917, "Ga23": 1.92, "Ga318": 1.926}, "bond_angles_degrees": [115.4, 115.6, 117.8], "iao_charge": -0.57, "iao_charge_in_the_clean_stack": -0.86}, {"atom": "N5", "bonds_angstrom": {"Al309": 1.796, "Ga32": 1.846, "Ga17": 1.848}, "bond_angles_degrees": [113.7, 114.6, 115.5], "iao_charge": -0.98, "iao_charge_in_the_clean_stack": -0.91}, {"atom": "N1", "bonds_angstrom": {"Al305": 1.796, "Ga29": 1.844, "Ga21": 1.85}, "bond_angles_degrees": [113.5, 114.5, 115.6], "iao_charge": -0.99, "iao_charge_in_the_clean_stack": -0.91}, {"atom": "N41", "bonds_angstrom": {"Ga62": 1.842, "Ga53": 1.85, "Ga49": 1.85}, "bond_angles_degrees": [115.0, 115.5, 115.6], "iao_charge": -0.92, "iao_charge_in_the_clean_stack": -0.85}], "distances_across_the_defect_angstrom": {"N5–N1": 3.51, "N1–N41": 3.52, "N14–N41": 3.53, "N5–N41": 3.53, "N14–N1": 3.55, "N14–N5": 3.55}, "largest_move_of_a_host_atom_angstrom": {"within 5 Å": 0.26, "beyond": 0.07}, "hirshfeld_spins": {"N14": 0.75}, "hyperfine_couplings_MHz": [{"atom": "N14", "isotope": "N-14", "isotropic": 38.7, "principal_values": [-0.5, -0.4, 117.1]}, {"atom": "Ga18", "isotope": "Ga-69", "isotropic": -106.8, "principal_values": [-108.5, -107.9, -104.2]}, {"atom": "Ga318", "isotope": "Ga-69", "isotropic": -100.2, "principal_values": [-105.4, -102.0, -93.3]}, {"atom": "Ga23", "isotope": "Ga-69", "isotropic": -103.5, "principal_values": [-105.0, -104.6, -100.9]}], "localised_orbitals": [{"eV": 1.29, "spin": "up", "filling": 1.0, "share_on_the_near_atoms": 0.77, "largest_shares": {"N41": 0.4, "N5": 0.15, "N1": 0.14}}, {"eV": 1.35, "spin": "down", "filling": 1.0, "share_on_the_near_atoms": 0.78, "largest_shares": {"N41": 0.41, "N1": 0.15, "N5": 0.13}}, {"eV": 1.37, "spin": "up", "filling": 1.0, "share_on_the_near_atoms": 0.78, "largest_shares": {"N1": 0.34, "N5": 0.33}}, {"eV": 1.44, "spin": "down", "filling": 1.0, "share_on_the_near_atoms": 0.79, "largest_shares": {"N5": 0.35, "N1": 0.33}}, {"eV": 2.81, "spin": "down", "filling": 0.0, "share_on_the_near_atoms": 0.83, "largest_shares": {"N14": 0.68}}], "included_correction_for_periodic_images_eV": 0.37, "near_atoms_angstrom": {"N1": [0.02, -2.01, -0.72], "N5": [-1.74, 1.02, -0.72], "N41": [0.02, 0.01, 2.16], "N14": [1.81, 1.05, -0.69], "Al305": [0.0, -1.84, -2.51], "Ga21": [-1.54, -2.71, 0.0], "Al309": [-1.6, 0.92, -2.51], "Ga17": [-3.12, 0.02, 0.0], "Ga53": [-1.55, 0.91, 2.56], "Ga49": [0.01, -1.79, 2.56], "N297": [-0.04, -0.02, -3.15], "Ga29": [1.55, -2.74, 0.0], "Ga32": [-1.6, 2.72, -0.01], "Ga62": [1.57, 0.91, 2.59], "Ga318": [1.57, 0.91, -2.6], "Ga18": [3.21, -0.04, 0.05], "Ga23": [1.57, 2.81, 0.05]}}, "change of HSE06's formation energy in a cell of twice the area, eV": 0.03, "higher_forms_without_the_electronic_search": {"r²SCAN": [{"eV_higher": 0.04, "net_spin_moment_mu_B": 1}]}}, {"charge": "−3", "formation_energy_eV": {"HSE06": 13.24, "HISS": 14.65, "r²SCAN": 11.44}, "in_HSE06": {"net_spin_moment_mu_B": 0, "atoms": [{"atom": "N14", "bonds_angstrom": {"Ga18": 1.839, "Ga23": 1.84, "Ga318": 1.845}, "bond_angles_degrees": [113.2, 113.2, 116.1], "iao_charge": -0.92, "iao_charge_in_the_clean_stack": -0.86}, {"atom": "N5", "bonds_angstrom": {"Al309": 1.791, "Ga17": 1.837, "Ga32": 1.841}, "bond_angles_degrees": [115.0, 115.3, 115.7], "iao_charge": -0.99, "iao_charge_in_the_clean_stack": -0.91}, {"atom": "N1", "bonds_angstrom": {"Al305": 1.791, "Ga21": 1.838, "Ga29": 1.84}, "bond_angles_degrees": [114.8, 115.4, 115.7], "iao_charge": -0.99, "iao_charge_in_the_clean_stack": -0.91}, {"atom": "N41", "bonds_angstrom": {"Ga53": 1.838, "Ga62": 1.838, "Ga49": 1.838}, "bond_angles_degrees": [117.1, 117.3, 117.4], "iao_charge": -0.92, "iao_charge_in_the_clean_stack": -0.85}], "distances_across_the_defect_angstrom": {"N14–N5": 3.51, "N14–N1": 3.52, "N14–N41": 3.53, "N5–N1": 3.54, "N1–N41": 3.61, "N5–N41": 3.61}, "largest_move_of_a_host_atom_angstrom": {"within 5 Å": 0.3, "beyond": 0.11}, "localised_orbitals": [{"eV": 1.0, "spin": "both", "filling": 1.0, "share_on_the_near_atoms": 0.72, "largest_shares": {"N41": 0.2, "N5": 0.15, "N14": 0.14, "N1": 0.13}}, {"eV": 1.65, "spin": "both", "filling": 1.0, "share_on_the_near_atoms": 0.77, "largest_shares": {"N41": 0.44, "N5": 0.12, "N1": 0.08}}, {"eV": 1.78, "spin": "both", "filling": 1.0, "share_on_the_near_atoms": 0.8, "largest_shares": {"N1": 0.35, "N5": 0.17, "N14": 0.16}}, {"eV": 1.87, "spin": "both", "filling": 1.0, "share_on_the_near_atoms": 0.78, "largest_shares": {"N14": 0.33, "N5": 0.24, "N1": 0.11}}], "included_correction_for_periodic_images_eV": 0.84, "near_atoms_angstrom": {"N14": [1.75, 1.01, -0.65], "N1": [0.0, -2.04, -0.72], "N5": [-1.76, 1.03, -0.72], "N41": [0.01, 0.0, 2.25], "Ga318": [1.58, 0.92, -2.49], "Al305": [0.0, -1.83, -2.5], "Al309": [-1.59, 0.92, -2.5], "Ga17": [-3.12, 0.02, 0.0], "Ga21": [-1.54, -2.72, 0.0], "Ga49": [0.01, -1.81, 2.56], "Ga62": [1.57, 0.91, 2.55], "Ga53": [-1.56, 0.91, 2.56], "Ga29": [1.55, -2.73, -0.01], "Ga32": [-1.58, 2.72, -0.01], "Ga18": [3.15, 0.02, 0.0], "N297": [-0.03, -0.02, -3.15], "Ga23": [1.59, 2.73, 0.0]}}, "change of HSE06's formation energy in a cell of twice the area, eV": 0.03}], "to_add_to_HSE06's_formation_energies_eV": {"with Ga from GaN that is in equilibrium with the element N": -1.12}, "agreement_of_the_functionals": {"formation_energies_of_one_sign": "8 of 8"}, "run_times": ["r²SCAN relaxation in our DFT code (320 atoms): 85 s on 16 vCPUs (AMD EPYC).", "search of the defect's forms with the learned potential PET-MAD, 2 runs (319 atoms): 319 to 398 s each on 16 vCPUs (Intel Xeon).", "r²SCAN single point with a search for lower states in our DFT code (320 atoms): 108 s on 32 vCPUs (AMD EPYC).", "r²SCAN rough single points on the proposed forms in our DFT code, 4 runs (319 atoms): 217 to 585 s each on 16 vCPUs (AMD EPYC, Intel Xeon).", "r²SCAN relaxation in our DFT code, 61 runs (319 atoms): 11 to 59 s each on one H100.", "relaxations with a learned potential, and not DFT, 15 runs (319 atoms): 8 to 15 s each on one shared H100.", "r²SCAN single point with a search for lower states in our DFT code, 8 runs (319 atoms): 14 to 44 s each on one H100.", "HSE06 relaxation in our DFT code (320 atoms): 271 s on 32 vCPUs (AMD EPYC).", "HSE06 single point with a search for lower states in our DFT code (320 atoms): 49 s on one H200.", "HSE06 relaxation in our DFT code, 21 runs (319 to 639 atoms): 20 to 150 s each on one H100.", "HSE06 single point with a search for lower states in our DFT code, 21 runs (319 atoms): 50 to 291 s each on one H100.", "HISS single point with a search for lower states in our DFT code, 8 runs (319 atoms): 69 to 146 s each on one H100.", "HISS single point with a search for lower states in our DFT code (320 atoms): 75 s on one H200.", "TASK single point with a search for lower states in our DFT code, 8 runs (319 atoms): 15 to 46 s each on one H100.", "TASK single point with a search for lower states in our DFT code (320 atoms): 121 s on 32 vCPUs (AMD EPYC).", "HSE06 relaxation in our DFT code (640 atoms): 41 s on one H200."]}